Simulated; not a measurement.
{"title": "Selective deposition: binding and first reactions of HfCp(OMe)₃ [(cyclopentadienyl)trimethoxohafnium] on AlN(0001), with NH₂ on three in four of the top Al atoms and NH₃ on the rest", "notation": "A star marks what is bound to the surface. Cp is cyclopentadienyl and OMe is methoxo.", "series": [{"series": "Selective deposition: HfCp(OMe)₃ [(cyclopentadienyl)trimethoxohafnium] on each surface", "what_changes": "the surface"}, {"series": "Selective deposition: each precursor on AlN(0001), with NH₂ on three in four of the top Al atoms and NH₃ on the rest", "what_changes": "the precursor"}], "method": {"slab": "The slab was cut from the bulk crystal, with 4 bilayers, and H on three in four of the back's N atoms, which fills its bands. The lowest 2 bilayers and those H are held. The best arrangements from annealing with the learned potential PET-MAD-S were at most 0.01 eV lower in DFT. For this record DFT relaxed all but the 57 held atoms of the slab's 144 (Al₄₈N₆₀H₃₆), in a periodic cell of 10.75 by 10.75 Å at 120° (1.00 nm²) that is 32.5 Å high.", "dft": "Plane-wave PAW DFT, with a cutoff of 540 eV (around which the plane waves fade out), the Γ point alone, Gaussian smearing of 0.01 eV and a dipole correction. Each gas is one molecule in a box, at the same cutoff. Structures were converged on r²SCAN+rVV10's own forces, to 0.03 eV/Å unless a doubt says otherwise, by our optimiser, in which a learned potential only chooses the next point. Each energy is then a single point with a search for lower electronic states, magnetic ones included. The values in HSE06-D3(BJ), optB88-vdW, rev-vdW-DF2 and ωB97M-V are such single points on r²SCAN+rVV10's structures, and not those methods' own minima or saddles.", "search_for_poses": "Poses of the whole molecule were proposed by the learned potential PET-MAD-S 1.6.0 and another learned potential, from 240 starts and by brief heating. DFT relaxed 7 of the lowest. The bound state is the lowest that stayed whole, of those and of the reactions' own starts, and a lower one may exist.", "search_for_reactions": "The sorts of reaction were chosen by rule, from the molecule's groups and the face's sites. Each was searched with the potential PET-MAD (PET-MAD-S 1.6, learned from r²SCAN without spin), with D3(BJ) added, from many docked starts at a few sites of each kind and from the lowest poses, by climbing from half-made bonds and by driving them. A second search with a learned potential proposed further paths. DFT followed the likeliest paths of the likeliest sorts, going by their tops and by how firmly their products are held. A product is its own path's, and a lower one may lie at another site. A saddle has a negative curvature in DFT, and was followed down on both sides. No barrier was searched for between the gas, the bound state and a path's own start. A lower path, or another reaction altogether, may exist.", "warnings": "The optimiser's points go through the program's interface for dynamics, which can warn of a trajectory's energy whenever the search jumps to an unrelated structure. A real change of electronic state at a given structure shows against its single point, and is then listed as a doubt.", "states": "All of these are r²SCAN+rVV10's, unless a key names another method. An atom's number is its place in the cell, and a bonded neighbour is any atom within about 1.3 times the sum of the covalent radii, which at a saddle can be a mere contact. Energies count from the surface before the step, with any arriving gas far away. An imaginary wavenumber is from DFT's curvature along a direction that the optimiser's model gave, so its size is a lower limit. A slab's gap and edges are those of the whole thin slab at its k-points, surface states and underside included, so they aren't the material's own. Where a molecule has no bound empty level, its LUMO is a state of its box. The dipole is the whole cell's, and is positive where its positive end is on top. Lists of vibrations hold the other atoms still, and so can give a smaller imaginary one. Positions are those of the molecule and the atoms that hold it, with the vacuum along +z."}, "known_errors": ["This method's transition states missed our check against measurements: r²SCAN+rVV10 put 18 of 19, mostly of small molecules on silicon and metals, lower against the gas than experiments do, and was off by 0.38 eV on average (76% of their mean size, or 3.7 decades in a rate at 250 °C), and rev-vdW-DF2 by 0.30 eV (59%). A second check judged r²SCAN+rVV10's mean errors by pass marks that we fixed beforehand. Its measurements are mostly of small molecules, and its desorptions mostly of weakly bound ones, near 200 K. The 55 free-energy barriers to desorption from metals were 22% off, mostly too high, which passes, but is no better than guessing one value for all (rev-vdW-DF2 was 30% off, mostly too low, and misses). Without Au and Ag r²SCAN+rVV10's error is 32%, which would miss. The 31 on bare oxides and graphite were 18% off, which passes (rev-vdW-DF2 was 29% off, and misses). The 20 prefactors of desorption were 1.5 decades off, mostly too high, which only just passes, but is no better than guessing one value for all. The 16 free-energy barriers to a first reaction on metals were 26% off, mostly too low, which misses (rev-vdW-DF2 was 26% off, mostly too low, and misses). The 14 free-energy barriers to a layer's decomposition on metals were 51% off, mostly too high, which misses, and is no better than guessing one value for all (rev-vdW-DF2 was 50% off, and misses). The worst was four times too high, in a perfect layer that left its fragments no free site, and 3 more layers gave no value. The 10 chances that a precursor reacts at a collision were 4.2 decades off, too high in 8, which misses, and is no better than guessing one value for all (rev-vdW-DF2 was 4.0 decades off, too high in 8, and misses). About half of those references are our estimates from the dose that saturates a face, whereas the calculation is for its best site. The 12 chances that H₂ or CH₄ reacts at a collision with a metal were 1.6 decades off, too high in 12, which passes (rev-vdW-DF2 was 1.0 decades off, too high in 10, and passes). The 43 full layers' densities were 27% off, which misses. On metals the outcome was right for 42 of 43 molecules that react on heating, and 18 of 27 that leave whole, which misses. Another 5 of its slowest cases hadn't ended. No rate was checked for a precursor of Mo, Ru or Hf, on a native oxide, or for any precursor on a layer.", "In r²SCAN+rVV10, 39 bound states moved by 0.02 eV on average (1% of the binding), and by 0.2 eV at most. The tops of 34 fastest reactions moved by 0.11 eV (11% of the barrier): four were lower by 0.1 to 0.5 eV, and three were higher, the worst by 0.8 and 1.2 eV. Once a slower reaction's top fell by 0.5 eV, which made it the fastest. Both searches share their potentials and their rules for sites, so they can miss the same path.", "Outside the rates, energies are electronic ones, extrapolated to no smearing, with no zero-point, thermal or entropy terms and no spin–orbit coupling. They hold for this slab and coverage, and the slab's size wasn't varied for this case.", "The face is one ideal slab, without steps, defects or impurities other than any that its description names, and it carries one such molecule in each cell.", "These are calculated steps on ideal slabs, and no forecast of whether or where a film grows, even where the methods agree. A rule that we built on such steps called 22 of 50 published cases of selective deposition rightly (44%), where always saying “no selectivity” gets 25."], "doubts": ["Some of these results are doubtful; see the notes after them."], "binding": {"value": {"quantity": "adsorption energy, which is negative where it binds. With its sign turned it's the barrier to desorption, if none lies in the way of adsorption", "eV": {"r²SCAN+rVV10": -0.8, "HSE06-D3(BJ)": -0.8, "optB88-vdW": -0.92, "rev-vdW-DF2": -0.65, "ωB97M-V": -0.88}, "agreement": "The slab's 5 methods with dispersion agree on the sign, and span 0.27 eV, or 34% of r²SCAN+rVV10's value."}, "relaxed_poses_above_the_lowest_in_r²SCAN+rVV10_eV": "0.00, 0.02, 0.03, 0.04, 0.10, 0.11, 0.65. These are the relaxations' own energies, before any search for a lower magnetic state.", "held_by": "no bond or hydrogen bond, going by distances", "shortest_distances_Å": {"its Hf to the face's H": 3.31}, "states": {"the surface alone": {"bonded_neighbours_Å": {"N116": "H118 1.01, H117 1.01, Al88 1.85", "H118": "N116 1.01"}, "bader_charges_e": {"N116": -1.51, "H118": 0.34}, "gap_eV": {"r²SCAN+rVV10": 2.89, "HSE06-D3(BJ)": 3.47}, "band_edges_from_the_vacuum_eV": {"r²SCAN+rVV10": {"highest_filled": -5.23, "lowest_empty": -2.34}, "HSE06-D3(BJ)": {"highest_filled": -5.87, "lowest_empty": -2.4}}, "dipole_e_Å": -0.85}, "the free molecule": {"bonded_neighbours_Å": {"Hf145": "O167 1.92, O162 1.92, O157 1.93, C149 2.51, C148 2.52, C150 2.52, C147 2.52, C146 2.52"}, "bader_charges_e": {"Hf145": 2.53}, "homo_lumo_gap_eV": {"r²SCAN+rVV10": 5.6, "HSE06-D3(BJ)": 6.09}}, "the bound molecule": {"bonded_neighbours_Å": {"N116": "H118 1.01, H117 1.01, Al88 1.85", "H118": "N116 1.01", "Hf145": "O157 1.93, O167 1.93, O162 1.95, C148 2.50, C147 2.51, C146 2.51, C149 2.51, C150 2.51"}, "bader_charges_e": {"N116": -1.53, "H118": 0.35, "Hf145": 2.52, "sum over the atoms from the gas": -0.01}, "gap_eV": {"r²SCAN+rVV10": 2.82, "HSE06-D3(BJ)": 3.4}, "dipole_e_Å": -0.62}}, "vibrations": {"method": "r²SCAN+rVV10, harmonic, with imaginary wavenumbers written as negative", "moving_atoms": "C8H14HfO3", "zero_point_energy_less_the_reactants_eV": 0.05, "wavenumbers_per_cm": [3236, 3227, 3221, 3207, 3207, 3038, 3033, 3030, 3019, 3017, 3016, 2960, 2955, 2952, 1497, 1494, 1491, 1487, 1485, 1478, 1476, 1470, 1468, 1467, 1463, 1390, 1389, 1283, 1191, 1183, 1181, 1180, 1178, 1175, 1168, 1147, 1137, 1125, 1082, 1081, 1036, 1030, 909, 907, 864, 863, 816, 810, 801, 636, 635, 506, 487, 483, 286, 266, 254, 245, 237, 228, 200, 191, 185, 175, 158, 156, 147, 135, 94, 67, 62, 57, 54, 36, 23, 16, 15, 10]}, "positions_Å": "Al88 1.78 3.11 15.09; N116 1.65 3.16 16.93; H117 2.02 2.44 17.55; H118 1.80 4.05 17.38; Hf145 1.30 3.69 20.63; C146 1.83 4.88 22.78; C147 0.46 4.51 22.85; C148 0.39 3.10 22.88; C149 1.72 2.59 22.85; C150 2.60 3.69 22.78; H151 2.21 5.89 22.71; H152 -0.38 5.19 22.84; H153 -0.51 2.51 22.92; H154 2.00 1.55 22.84; H155 3.68 3.63 22.72; C156 -1.48 5.23 19.96; O157 -0.23 4.60 19.90; H158 -2.25 4.60 19.49; H159 -1.45 6.19 19.43; H160 -1.78 5.41 21.00; C161 4.00 5.29 20.04; O162 2.86 4.53 19.80; H163 4.11 5.54 21.10; H164 4.90 4.76 19.72; H165 3.96 6.24 19.48; C166 0.87 0.54 20.10; O167 1.23 1.89 19.95; H168 0.61 0.32 21.14; H169 1.70 -0.11 19.80; H170 0.01 0.31 19.46"}, "reactions": [{"sort": "exchange of its OMe with the face's N–H", "equation": "N–H* + HfCp(OMe)₃ → N–Hf(C₅H₅)(OMe)₂* + MeOH", "reacting_bonds": {"where_the_path's_search_began": "at an NH₃ bonded to one Al, with that group's own hydrogen, from a start that also touches an NH₂ bonded to one Al", "bonds_to_form": ["H123–O157", "Hf145–N122"], "bonds_to_break": ["N122–H123"], "pairs_that_the_search_drew_together": ["Hf145–N113"], "bonds_free_to_break_or_stay": ["Hf145–O157"]}, "outcome": "Two saddles were found on the path.", "doubts": ["Some of these results are doubtful; see the notes after them."], "values": [{"quantity": "barrier, from the bound molecule to the highest saddle", "eV": {"r²SCAN+rVV10": 1.26, "HSE06-D3(BJ)": 1.25, "optB88-vdW": 1.31, "rev-vdW-DF2": 1.39, "ωB97M-V": 1.29}, "agreement": "The slab's 5 methods with dispersion span 0.14 eV, or 11% of r²SCAN+rVV10's value."}, {"quantity": "energy of the highest saddle, from the reactants apart", "eV": {"r²SCAN+rVV10": 0.46, "HSE06-D3(BJ)": 0.46, "optB88-vdW": 0.39, "rev-vdW-DF2": 0.74, "ωB97M-V": 0.41}, "agreement": "The slab's 5 methods with dispersion agree on the sign, and span 0.35 eV, or 76% of r²SCAN+rVV10's value."}, {"quantity": "reaction energy with all the products on the surface, from the reactants apart", "eV": {"r²SCAN+rVV10": -0.31, "HSE06-D3(BJ)": -0.34, "optB88-vdW": -0.35, "rev-vdW-DF2": 0.0, "ωB97M-V": -0.46}, "agreement": "The slab's 5 methods with dispersion span 0.46 eV, or 148% of r²SCAN+rVV10's value."}, {"quantity": "reaction energy with the by-product in the gas, from the reactants apart", "eV": {"r²SCAN+rVV10": -0.18, "HSE06-D3(BJ)": -0.32, "optB88-vdW": -0.17, "rev-vdW-DF2": 0.06, "ωB97M-V": -0.42}, "agreement": "The slab's 5 methods with dispersion disagree on the sign, and span 0.48 eV, or 267% of r²SCAN+rVV10's value."}, {"quantity": "desorption energy of the by-product, which includes the surface's relaxation afterwards, with no barrier searched for", "eV": {"r²SCAN+rVV10": 0.13, "HSE06-D3(BJ)": 0.01, "optB88-vdW": 0.18, "rev-vdW-DF2": 0.06, "ωB97M-V": 0.04}, "agreement": "The slab's 5 methods with dispersion agree on the sign, and span 0.17 eV, or 131% of r²SCAN+rVV10's value."}], "states": [{"state": "the path's start", "is": "a minimum", "energy_eV": -0.11, "lengths_Å": {"H123–O157": 1.87, "Hf145–N122": 3.44, "N122–H123": 1.03, "Hf145–N113": 2.46, "Hf145–O157": 2.07}, "bonded_neighbours_Å": {"N113": "H115 1.02, H114 1.02, Al87 1.91, Hf145 2.46", "N122": "H124 1.02, H123 1.03, H125 1.06, Al90 1.92", "H123": "N122 1.03", "Hf145": "O167 1.98, O157 2.07, O162 2.12, N110 2.43, N113 2.46, C148 2.57, C147 2.60, C149 2.61, C146 2.64, C150 2.66", "O157": "C156 1.39, Hf145 2.07"}, "bader_charges_e": {"N113": -1.53, "N122": -1.43, "H123": 0.46, "Hf145": 2.56, "O157": -1.25, "sum over the atoms from the gas": -0.11}, "gap_eV": {"r²SCAN+rVV10": 2.0, "HSE06-D3(BJ)": 2.45}, "dipole_e_Å": -1.41, "other_bonds_since_the_reactants": "N110–Hf145 formed"}, {"state": "saddle 1", "is": "a saddle", "energy_eV": -0.01, "lengths_Å": {"H123–O157": 1.92, "Hf145–N122": 3.4, "N122–H123": 1.03, "Hf145–N113": 2.43, "Hf145–O157": 2.02}, "angles_deg": {"N122–H123–O157": 150, "Hf145–O157–H123": 86, "H123–N122–Hf145": 40, "O157–Hf145–N122": 57}, "imaginary_wavenumber_per_cm": 85, "bonded_neighbours_Å": {"N113": "H115 1.02, H114 1.02, Al87 1.90, Hf145 2.43", "N122": "H124 1.02, H123 1.03, H125 1.06, Al90 1.92", "H123": "N122 1.03", "Hf145": "O167 1.97, O157 2.02, O162 2.11, N110 2.41, N113 2.43, C149 2.51, C150 2.56, C148 2.85", "O157": "C156 1.39, Hf145 2.02"}, "bader_charges_e": {"N113": -1.53, "N122": -1.43, "H123": 0.45, "Hf145": 2.58, "O157": -1.27}, "gap_eV": {"r²SCAN+rVV10": 1.75, "HSE06-D3(BJ)": 2.12}, "dipole_e_Å": -1.55, "other_bonds_since_the_reactants": "N110–Hf145 formed, and Hf145–C147 parted"}, {"state": "intermediate 1", "is": "a minimum", "energy_eV": -0.15, "lengths_Å": {"H123–O157": 1.92, "Hf145–N122": 3.41, "N122–H123": 1.03, "Hf145–N113": 2.37, "Hf145–O157": 1.97}, "bonded_neighbours_Å": {"N113": "H115 1.02, H114 1.02, Al87 1.90, Hf145 2.37", "N122": "H124 1.02, H123 1.03, H125 1.06, Al90 1.92", "H123": "N122 1.03", "Hf145": "O167 1.97, O157 1.97, O162 2.09, N113 2.37, N110 2.38, C150 2.54, C149 2.55", "O157": "C156 1.39, Hf145 1.97"}, "bader_charges_e": {"N113": -1.54, "N122": -1.43, "H123": 0.45, "Hf145": 2.58, "O157": -1.25}, "gap_eV": {"r²SCAN+rVV10": 1.42, "HSE06-D3(BJ)": 1.71}, "dipole_e_Å": -1.72, "other_bonds_since_the_reactants": "N110–Hf145 formed, and Hf145–C146, Hf145–C147 and Hf145–C148 parted"}, {"state": "saddle 2", "is": "a saddle", "energy_eV": 0.46, "lengths_Å": {"H123–O157": 1.02, "Hf145–N122": 3.03, "N122–H123": 1.64, "Hf145–N113": 2.31, "Hf145–O157": 2.18}, "angles_deg": {"N122–H123–O157": 155, "Hf145–O157–H123": 94, "H123–N122–Hf145": 54, "O157–Hf145–N122": 57}, "imaginary_wavenumber_per_cm": 51, "bonded_neighbours_Å": {"N113": "H114 1.02, H115 1.02, Al87 1.91, Hf145 2.31", "N122": "H124 1.01, H125 1.04, Al90 1.88", "H123": "O157 1.02", "Hf145": "O167 1.96, O162 2.02, O157 2.18, N113 2.31, N110 2.31, C150 2.49, C149 2.63", "O157": "H123 1.02, C156 1.42, Hf145 2.18"}, "bader_charges_e": {"N113": -1.53, "N122": -1.56, "H123": 0.62, "Hf145": 2.6, "O157": -1.25}, "gap_eV": {"r²SCAN+rVV10": 1.79, "HSE06-D3(BJ)": 2.11}, "dipole_e_Å": -1.42, "other_bonds_since_the_reactants": "N110–Hf145 formed, and Hf145–C146, Hf145–C147 and Hf145–C148 parted"}, {"state": "the path's end", "is": "a minimum", "energy_eV": -0.31, "lengths_Å": {"H123–O157": 0.99, "Hf145–N122": 2.32, "N122–H123": 2.94, "Hf145–N113": 2.26, "Hf145–O157": 2.31}, "bonded_neighbours_Å": {"N113": "H114 1.02, H115 1.03, Al87 1.89, Hf145 2.26", "N122": "H124 1.02, H125 1.03, Al90 1.89, Hf145 2.32", "H123": "O157 0.99", "Hf145": "O167 1.97, O162 2.02, O157 2.31, N113 2.26, N122 2.32, N110 2.44, C150 2.59", "O157": "H123 0.99, C156 1.43, Hf145 2.31"}, "bader_charges_e": {"N113": -1.55, "N122": -1.56, "H123": 0.6, "Hf145": 2.61, "O157": -1.21}, "gap_eV": {"r²SCAN+rVV10": 1.86, "HSE06-D3(BJ)": 2.18}, "dipole_e_Å": -1.38, "other_bonds_since_the_reactants": "N110–Hf145 formed, and Hf145–C146, Hf145–C147 and Hf145–C148 parted"}, {"state": "the surface after the step", "is": "a minimum", "lengths_Å": {"Hf145–N122": 2.31, "Hf145–N113": 2.3}, "bonded_neighbours_Å": {"N113": "H114 1.01, H115 1.02, Al87 1.87, Hf145 2.30", "N122": "H124 1.02, H125 1.03, Al90 1.90, Hf145 2.31", "Hf145": "O167 1.98, O162 2.04, N113 2.30, N122 2.31, N110 2.41, C148 2.59, C147 2.59, C150 2.62, C146 2.62, C149 2.62"}, "bader_charges_e": {"N113": -1.53, "N122": -1.56, "Hf145": 2.55}, "gap_eV": {"r²SCAN+rVV10": 2.63, "HSE06-D3(BJ)": 3.11}, "band_edges_from_the_vacuum_eV": {"r²SCAN+rVV10": {"highest_filled": -5.49, "lowest_empty": -2.85}, "HSE06-D3(BJ)": {"highest_filled": -6.04, "lowest_empty": -2.93}}, "dipole_e_Å": -1.14, "other_bonds_since_the_reactants": "N110–Hf145 formed"}, {"state": "the leaving gas", "is": "a molecule of CH₄O", "lengths_Å": {"H123–O157": 0.96}, "bonded_neighbours_Å": {"H123": "O157 0.96", "O157": "H123 0.96, C156 1.42"}, "bader_charges_e": {"H123": 0.56, "O157": -1.11}, "homo_lumo_gap_eV": {"r²SCAN+rVV10": 6.42, "HSE06-D3(BJ)": 7.07}}], "vibrations_at_its_top": {"method": "r²SCAN+rVV10, harmonic, with imaginary wavenumbers written as negative", "moving_atoms": "C8H22HfN3O3", "zero_point_energy_less_the_reactants_eV": 0.01, "wavenumbers_per_cm": [3540, 3514, 3374, 3352, 3325, 3214, 3199, 3188, 3173, 3155, 3147, 3100, 3056, 3044, 3014, 3012, 3009, 3001, 2986, 2953, 2934, 2752, 1623, 1620, 1577, 1497, 1492, 1490, 1485, 1485, 1483, 1473, 1468, 1462, 1457, 1455, 1389, 1372, 1301, 1268, 1213, 1184, 1181, 1174, 1172, 1168, 1160, 1148, 1142, 1104, 1098, 1097, 1087, 1074, 1037, 1023, 1022, 1015, 979, 936, 895, 867, 861, 843, 827, 755, 746, 724, 701, 697, 628, 623, 606, 602, 588, 549, 540, 534, 471, 423, 412, 387, 367, 360, 325, 309, 299, 277, 266, 258, 233, 215, 192, 177, 164, 161, 154, 144, 130, 123, 108, 101, 100, 94, 91, 89, 68, 57, 50, 30, -60]}, "positions_Å": {"saddle 2": "Al87 1.81 -0.01 15.07; Al90 4.46 1.56 15.08; N110 4.50 -1.30 16.91; N113 1.81 -0.21 16.97; H114 1.46 -1.17 17.07; H115 1.01 0.33 17.31; N122 4.39 1.67 16.96; H123 3.44 1.89 18.28; H124 5.23 1.28 17.39; H125 4.47 2.69 17.11; Hf145 3.28 -0.53 18.72; C146 6.00 1.08 19.93; C147 5.44 1.73 21.03; C148 4.57 0.82 21.68; C149 4.60 -0.40 20.99; C150 5.48 -0.25 19.86; H151 6.73 1.52 19.26; H152 5.62 2.75 21.31; H153 3.98 1.03 22.56; H154 4.15 -1.32 21.33; H155 5.95 -1.07 19.35; C156 2.47 2.58 20.01; O157 2.89 1.58 19.08; H158 3.29 3.27 20.20; H159 2.20 2.08 20.93; H160 1.61 3.12 19.60; C161 3.05 -3.40 20.00; O162 3.58 -2.49 19.06; H163 3.80 -3.62 20.77; H164 2.16 -2.99 20.47; H165 2.79 -4.34 19.50; C166 0.43 -0.21 20.10; O167 1.63 -0.80 19.73; H168 -0.42 -0.89 19.91; H169 0.24 0.72 19.55; H170 0.42 0.03 21.17", "the surface after the step": "Al87 1.81 0.01 15.03; Al90 4.45 1.55 15.06; N113 1.83 -0.07 16.90; H114 1.64 -1.03 17.14; H115 0.99 0.42 17.22; N122 4.39 1.54 16.96; H124 5.36 1.28 17.17; H125 4.34 2.54 17.22; Hf145 3.39 0.21 18.57; C146 5.58 1.16 19.66; C147 4.50 1.62 20.44; C148 3.92 0.50 21.08; C149 4.64 -0.64 20.70; C150 5.65 -0.25 19.80; H151 6.23 1.79 19.08; H152 4.17 2.65 20.52; H153 3.06 0.51 21.73; H154 4.43 -1.66 21.00; H155 6.39 -0.90 19.35; C161 1.63 -1.87 20.05; O162 2.59 -1.58 19.08; H163 2.07 -1.92 21.06; H164 0.83 -1.12 20.08; H165 1.16 -2.85 19.85; C166 1.34 2.25 20.07; O167 1.88 1.36 19.15; H168 0.29 2.00 20.27; H169 1.36 3.28 19.67; H170 1.88 2.25 21.02"}, "notes_on_the_results": {"doubts": ["Another proposed path, which might be lower, came to nothing in DFT. The path has a hump, at which no saddle was found."]}}, {"sort": "exchange of its C₅H₅ with the face's N–H", "equation": "N–H* + HfCp(OMe)₃ → N–Hf(OMe)₃* + CpH", "reacting_bonds": {"where_the_path's_search_began": "at an NH₃ bonded to one Al, with that group's own hydrogen, from a start that also touches an NH₂ bonded to one Al", "bonds_to_form": ["H109–C147", "Hf145–N106"], "bonds_to_break": ["N106–H109"], "pairs_that_the_search_drew_together": ["Hf145–N116"], "bonds_free_to_break_or_stay": ["Hf145–C146", "Hf145–C147", "Hf145–C148", "Hf145–C149", "Hf145–C150"]}, "outcome": "Two saddles were found on the path. Another proposed path has a saddle 0.45 eV lower in r²SCAN+rVV10, but was passed over, as its product was poorer or its other stages higher or not found. The product has a lower form, which a learned potential found and DFT relaxed, and the way to it wasn't calculated.", "values": [{"quantity": "barrier, from the bound molecule to the highest saddle", "eV": {"r²SCAN+rVV10": 1.8, "HSE06-D3(BJ)": 1.88, "optB88-vdW": 1.78, "rev-vdW-DF2": 1.85, "ωB97M-V": 2.09}, "agreement": "The slab's 5 methods with dispersion span 0.31 eV, or 17% of r²SCAN+rVV10's value."}, {"quantity": "energy of the highest saddle, from the reactants apart", "eV": {"r²SCAN+rVV10": 1.0, "HSE06-D3(BJ)": 1.08, "optB88-vdW": 0.86, "rev-vdW-DF2": 1.2, "ωB97M-V": 1.21}, "agreement": "The slab's 5 methods with dispersion agree on the sign, and span 0.35 eV, or 35% of r²SCAN+rVV10's value."}, {"quantity": "reaction energy with all the products on the surface, from the reactants apart", "eV": {"r²SCAN+rVV10": -0.95, "HSE06-D3(BJ)": -1.08, "optB88-vdW": -1.11, "rev-vdW-DF2": -0.71, "ωB97M-V": -1.14}, "agreement": "The slab's 5 methods with dispersion agree on the sign, and span 0.43 eV, or 45% of r²SCAN+rVV10's value."}, {"quantity": "reaction energy with the by-product in the gas, from the reactants apart", "eV": {"r²SCAN+rVV10": -0.57, "HSE06-D3(BJ)": -0.72, "optB88-vdW": -0.66, "rev-vdW-DF2": -0.4, "ωB97M-V": -0.73}, "agreement": "The slab's 5 methods with dispersion agree on the sign, and span 0.33 eV, or 58% of r²SCAN+rVV10's value."}, {"quantity": "the same, with the product in its settled form", "eV": {"r²SCAN+rVV10": -0.71, "HSE06-D3(BJ)": -0.87, "optB88-vdW": -0.79, "rev-vdW-DF2": -0.53, "ωB97M-V": -0.91}, "agreement": "The slab's 5 methods with dispersion agree on the sign, and span 0.38 eV, or 54% of r²SCAN+rVV10's value."}, {"quantity": "desorption energy of the by-product, which includes the surface's relaxation afterwards, with no barrier searched for", "eV": {"r²SCAN+rVV10": 0.38, "HSE06-D3(BJ)": 0.36, "optB88-vdW": 0.45, "rev-vdW-DF2": 0.3, "ωB97M-V": 0.41}, "agreement": "The slab's 5 methods with dispersion agree on the sign, and span 0.15 eV, or 39% of r²SCAN+rVV10's value."}], "states": [{"state": "saddle 2", "is": "a saddle", "energy_eV": 1.0, "lengths_Å": {"H109–C147": 1.38, "Hf145–N106": 3.27, "N106–H109": 1.41, "Hf145–N116": 2.24, "Hf145–C146": 2.61, "Hf145–C147": 3.26, "Hf145–C148": 3.86, "Hf145–C149": 3.67, "Hf145–C150": 2.91}, "angles_deg": {"N106–H109–C147": 172, "Hf145–C147–H109": 62, "H109–N106–Hf145": 62, "C146–Hf145–N106": 74, "C147–Hf145–N106": 50, "C148–Hf145–N106": 58, "C149–Hf145–N106": 79, "C150–Hf145–N106": 92}, "imaginary_wavenumber_per_cm": 1104, "bonded_neighbours_Å": {"N106": "H108 1.02, H107 1.02, Al85 1.91", "H109": "C147 1.38", "N116": "H117 1.02, H118 1.04, Al88 1.89, Hf145 2.24", "Hf145": "O162 1.95, O167 1.99, O157 2.10, N116 2.24, N119 2.32, C146 2.61", "C146": "H151 1.08, C150 1.39, C147 1.45, Hf145 2.61", "C147": "H152 1.09, H109 1.38, C148 1.44, C146 1.45", "C148": "H153 1.08, C149 1.38, C147 1.44", "C149": "H154 1.08, C148 1.38, C150 1.42", "C150": "H155 1.08, C146 1.39, C149 1.42"}, "bader_charges_e": {"N106": -1.44, "H109": 0.34, "N116": -1.56, "Hf145": 2.6, "C146": -0.22, "C147": -0.17, "C148": -0.04, "C149": -0.03, "C150": -0.11}, "gap_eV": {"r²SCAN+rVV10": 2.26, "HSE06-D3(BJ)": 2.62}, "dipole_e_Å": -1.31, "other_bonds_since_the_reactants": "N119–Hf145 formed"}, {"state": "the path's end", "is": "a minimum", "energy_eV": -0.95, "lengths_Å": {"H109–C147": 1.1, "Hf145–N106": 2.25, "N106–H109": 4.23, "Hf145–N116": 2.35, "Hf145–C146": 5.5, "Hf145–C147": 5.22, "Hf145–C148": 6.05, "Hf145–C149": 6.23, "Hf145–C150": 6.32}, "bonded_neighbours_Å": {"N106": "H108 1.02, H107 1.04, Al85 1.89, Hf145 2.25", "H109": "C147 1.10", "N116": "H118 1.01, H117 1.02, Al88 1.88, Hf145 2.35", "Hf145": "O162 1.94, O167 1.97, O157 2.02, N106 2.25, N116 2.35, N119 2.35", "C146": "H151 1.08, C150 1.35, C147 1.49", "C147": "H109 1.10, H152 1.10, C148 1.49, C146 1.49", "C148": "H153 1.08, C149 1.35, C147 1.49", "C149": "H154 1.08, C148 1.35, C150 1.46", "C150": "H155 1.08, C146 1.35, C149 1.46"}, "bader_charges_e": {"N106": -1.61, "H109": 0.08, "N116": -1.54, "Hf145": 2.67, "C146": -0.06, "C147": -0.01, "C148": -0.05, "C149": -0.04, "C150": -0.04}, "gap_eV": {"r²SCAN+rVV10": 2.5, "HSE06-D3(BJ)": 2.87}, "dipole_e_Å": -1.22, "other_bonds_since_the_reactants": "N119–Hf145 formed"}, {"state": "the surface after the step", "is": "a minimum", "lengths_Å": {"Hf145–N106": 2.26, "Hf145–N116": 2.33}, "bonded_neighbours_Å": {"N106": "H108 1.02, H107 1.04, Al85 1.89, Hf145 2.26", "N116": "H118 1.01, H117 1.02, Al88 1.88, Hf145 2.33", "Hf145": "O167 1.94, O162 1.94, O157 2.03, N106 2.26, N116 2.33, N119 2.36"}, "bader_charges_e": {"N106": -1.6, "N116": -1.54, "Hf145": 2.67}, "gap_eV": {"r²SCAN+rVV10": 2.66, "HSE06-D3(BJ)": 3.24}, "band_edges_from_the_vacuum_eV": {"r²SCAN+rVV10": {"highest_filled": -5.56, "lowest_empty": -2.9}, "HSE06-D3(BJ)": {"highest_filled": -6.25, "lowest_empty": -3.01}}, "dipole_e_Å": -1.17, "other_bonds_since_the_reactants": "N119–Hf145 formed"}, {"state": "the settled product", "bonded_neighbours_Å": {"N106": "H107 1.02, H108 1.02, Al85 1.89, Hf145 2.27", "N116": "H118 1.01, H117 1.02, Al88 1.89, Hf145 2.32", "Hf145": "O167 1.95, O162 1.96, O157 2.01, N106 2.27, N116 2.32, N119 2.34"}, "bader_charges_e": {"N106": -1.58, "N116": -1.53, "Hf145": 2.67}, "gap_eV": {"r²SCAN+rVV10": 2.59, "HSE06-D3(BJ)": 3.16}, "dipole_e_Å": -1.11}]}], "rates": {"about": "Rates are by transition-state theory, from each named method's energies on r²SCAN+rVV10's structures, with a value for each temperature. The spread is the range of the methods' logarithms. rev-vdW-DF2 and optB88-vdW are close kin, so their agreement shows little. Gases are ideal, with their translation, rigid rotation, symmetry number and spin. Calculated vibrations are r²SCAN+rVV10's harmonic ones, of the whole molecule and of the surface's light atoms that it engages. A small imaginary one counts as real, and any under 50 cm⁻¹ is raised to that. Estimated vibrations come from a rule of ours, which turns a gas's rigid motions into soft vibrations and is fitted to calculated ones, so their prefactors are only typical ones. On 919 calculated states, most of them outside that fit, it misses the free energy's thermal part by 12% on average (about 13-fold in a rate at 280 °C), and by far more with bulky ligands, so it's shifted to match a like calculated state where there is one. Every site is taken to cover 0.2 nm², to match the calculated one, to ignore its neighbours and to trap each molecule that strikes it while it's empty. Desorption follows from that by detailed balance. “At once” marks a constant over kT/h, about 10¹³ s⁻¹, where this theory fails and no spread is given. A reaction's rate is how fast an unreacted site is converted for good, if that were its only reaction. A product can fall back until its by-product leaves, or until a further step uses it up, which is assumed to take a second. Only the time that a site spends unreacted is counted, so a rate can exceed that step's. The rate includes the wait for a molecule, so it can't exceed the collisions, and methods that all reach that limit may still differ on the barrier. Tunnelling, other conformers and a weakly bound molecule's free gliding are left out, so the spread isn't the whole error. These are single steps on an ideal face, and not rates of growth.", "celsius": [150, 250, 350, 450], "gas_pressure_Pa": 10, "log10_collisions_with_a_site_per_second": [4.1, 4.1, 4.1, 4.0], "the_whole_molecule": {"vibrations": "calculated", "entropy_of_adsorption_J_per_mol_K_at_250_C_and_1_bar": -240, "desorption": {"log10_rate_constant_per_second": {"r²SCAN+rVV10": [12.2, "at once", "at once", "at once"], "rev-vdW-DF2": ["at once", "at once", "at once", "at once"], "optB88-vdW": [10.8, 12.6, "at once", "at once"], "HSE06-D3(BJ)": [12.3, "at once", "at once", "at once"], "ωB97M-V": [11.3, "at once", "at once", "at once"]}}, "log10_share_of_sites_taken_if_it_did_not_react": {"r²SCAN+rVV10": [-8.1, -9.7, -10.8, -11.5], "rev-vdW-DF2": [-9.9, -11.2, -12.0, -12.6], "optB88-vdW": [-6.6, -8.5, -9.8, -10.7], "HSE06-D3(BJ)": [-8.1, -9.7, -10.8, -11.6], "ωB97M-V": [-7.2, -9.0, -10.2, -11.0], "spread": [3.3, 2.7, 2.2, 1.9]}}, "reactions": [{"equation": "N–H* + HfCp(OMe)₃ → N–Hf(C₅H₅)(OMe)₂* + MeOH", "vibrations": "calculated", "over_its_transition_state_from_the_bound_molecule": {"log10_prefactor_per_second_at_250_C": 11.2, "arrhenius_activation_energy_eV_at_250_C": {"r²SCAN+rVV10": 1.19, "rev-vdW-DF2": 1.32, "optB88-vdW": 1.25, "HSE06-D3(BJ)": 1.19, "ωB97M-V": 1.22}, "log10_rate_constant_per_second": {"r²SCAN+rVV10": [-3.0, -0.3, 1.5, 2.9], "rev-vdW-DF2": [-4.6, -1.6, 0.5, 1.9], "optB88-vdW": [-3.7, -0.9, 1.1, 2.5], "HSE06-D3(BJ)": [-3.0, -0.3, 1.6, 2.9], "ωB97M-V": [-3.4, -0.6, 1.3, 2.7], "spread": [1.6, 1.3, 1.1, 1.0]}}, "log10_reverse_rate_constant_per_second": {"r²SCAN+rVV10": [4.8, 6.4, 7.5, 8.4], "rev-vdW-DF2": [5.1, 6.7, 7.8, 8.6], "optB88-vdW": [5.1, 6.7, 7.8, 8.5], "HSE06-D3(BJ)": [4.5, 6.2, 7.4, 8.2], "ωB97M-V": [3.6, 5.4, 6.7, 7.6], "spread": [1.5, 1.3, 1.1, 1.0]}, "desorption_of_its_by_product": "at once", "log10_chance_that_a_colliding_molecule_reacts_before_it_leaves": {"r²SCAN+rVV10": [-15.2, -14.1, -13.3, -12.7], "rev-vdW-DF2": [-18.6, -16.9, -15.6, -14.7], "optB88-vdW": [-14.5, -13.5, -12.8, -12.3], "HSE06-D3(BJ)": [-15.2, -14.1, -13.3, -12.7], "ωB97M-V": [-14.7, -13.7, -12.9, -12.4], "spread": [4.1, 3.4, 2.8, 2.4]}, "log10_rate_per_site_per_second_if_it_were_the_only_reaction": {"r²SCAN+rVV10": [-11.1, -10.0, -9.2, -8.7], "rev-vdW-DF2": [-14.5, -12.8, -11.6, -10.7], "optB88-vdW": [-10.3, -9.4, -8.7, -8.2], "HSE06-D3(BJ)": [-11.1, -10.0, -9.2, -8.7], "ωB97M-V": [-10.5, -9.6, -8.9, -8.4], "spread": [4.2, 3.4, 2.9, 2.5]}}, {"equation": "N–H* + HfCp(OMe)₃ → N–Hf(OMe)₃* + CpH", "vibrations": "calculated and estimated", "over_its_transition_state_from_the_bound_molecule": {"log10_prefactor_per_second_at_250_C": 11.2, "log10_rate_constant_per_second": {"r²SCAN+rVV10": [-8.9, -5.0, -2.4, -0.5], "rev-vdW-DF2": [-9.4, -5.5, -2.8, -0.9], "optB88-vdW": [-8.6, -4.8, -2.3, -0.4], "HSE06-D3(BJ)": [-9.8, -5.8, -3.1, -1.1], "ωB97M-V": [-12.2, -7.8, -4.7, -2.5], "spread": [3.6, 3.0, 2.4, 2.1]}}, "log10_rate_per_site_per_second_if_it_were_the_only_reaction": {"r²SCAN+rVV10": [-16.9, -14.7, -13.2, -12.1], "rev-vdW-DF2": [-19.3, -16.6, -14.8, -13.5], "optB88-vdW": [-15.3, -13.4, -12.1, -11.1], "HSE06-D3(BJ)": [-17.9, -15.5, -13.9, -12.7], "ωB97M-V": [-19.4, -16.7, -14.9, -13.6], "spread": [4.1, 3.3, 2.8, 2.5]}}]}, "notes_on_the_results": {"doubts": ["The slab is undoped, so the field of the crystal's spontaneous polarisation isn't screened by carriers. Its lowest empty level lies at its back, which narrows its gap and can take an adsorbate's electron."]}, "run_times": ["placing of the adsorbate's starts, by geometry alone: 6 s on 4 vCPUs (Intel Xeon).", "relaxations with a learned potential, and not DFT, 2 runs (170 atoms): 2 to 47 s each on one shared H100.", "anneals by molecular dynamics, and relaxations with a learned potential, and not DFT, 3 runs (159 to 170 atoms): 25 to 67 s each on one shared H100.", "search for poses with the learned potential PET-MAD-S 1.6.0 and D3 (170 atoms): 1,683 s on 16 vCPUs (AMD EPYC).", "r²SCAN+rVV10 relaxation, with the learned potential PET-MAD choosing the steps, 15 runs (144 to 170 atoms): 41 to 611 s each on 16 vCPUs (AMD EPYC, Intel Xeon).", "r²SCAN+rVV10 single point, with a search for lower electronic states, 19 runs (144 to 170 atoms): 51 to 468 s each on 16 vCPUs (AMD EPYC, Intel Xeon).", "r²SCAN+rVV10 relaxation of a molecule in the DFT code, with the learned potential PET-MAD choosing the steps (26 atoms): 70 s on 16 vCPUs (AMD EPYC).", "r²SCAN+rVV10 single point of a molecule in the DFT code, with a search for lower electronic states (26 atoms): 55 s on 16 vCPUs (AMD EPYC).", "search for the step's paths with the learned potential PET-MAD and D3(BJ), 2 runs (170 atoms): 5,637 to 5,890 s each on 32 vCPUs (AMD EPYC).", "first guesses at the step's saddles with the learned potential PET-MAD and D3(BJ), 2 runs (170 atoms): 440 to 513 s each on 16 vCPUs (AMD EPYC, Intel Xeon).", "searches for saddles and their ends with a learned potential, and not DFT, 6 runs (170 atoms): 47 to 440 s each on one shared H100.", "turning groups about their bonds, with no energies, 2 runs: 3 to 6 s each on 4 vCPUs (AMD EPYC).", "checks of the proposed structures with the learned potential PET-MAD and D3(BJ), 2 runs (170 atoms): 496 to 765 s each on 8 vCPUs (AMD EPYC, Intel Xeon).", "r²SCAN+rVV10 search for saddles and their ends in the DFT code, with the learned potential PET-MAD choosing the steps, 2 runs (170 atoms): 2,029 to 5,228 s each on 32 vCPUs (Intel Xeon).", "r²SCAN+rVV10 search for saddles and their ends in the DFT code, with the learned potential PET-MAD choosing the steps, 4 runs (170 atoms): 1,203 to 3,723 s each on 16 vCPUs (AMD EPYC, Intel Xeon).", "r²SCAN+rVV10 relaxation of a molecule in the DFT code, with the learned potential PET-MAD choosing the steps, 2 runs (6 to 11 atoms): 33 to 36 s each on 8 vCPUs (AMD EPYC, Intel Xeon).", "r²SCAN+rVV10 single point of a molecule in the DFT code, with a search for lower electronic states, 2 runs (6 to 11 atoms): 41 to 120 s each on 8 vCPUs (Intel Xeon).", "rev-vdW-DF2 single point, with a search for lower electronic states, 3 runs (144 to 170 atoms): 34 to 87 s each on 16 vCPUs (AMD EPYC, Intel Xeon).", "optB88-vdW single point, with a search for lower electronic states, 3 runs (144 to 170 atoms): 40 to 174 s each on 16 vCPUs (AMD EPYC, Intel Xeon).", "HSE06-D3(BJ) single point, with a search for lower electronic states, 2 runs (159 to 170 atoms): 561 to 658 s each on 16 vCPUs (Intel Xeon).", "ωB97M-V single point, with a search for lower electronic states, 2 runs (159 to 170 atoms): 887 to 1,131 s each on 16 vCPUs (Intel Xeon).", "rev-vdW-DF2 single point of a molecule in the DFT code, with a search for lower electronic states (26 atoms): 46 s on 16 vCPUs (AMD EPYC).", "optB88-vdW single point of a molecule in the DFT code, with a search for lower electronic states (26 atoms): 306 s on 16 vCPUs (Intel Xeon).", "HSE06-D3(BJ) single point of a molecule in the DFT code, with a search for lower electronic states (26 atoms): 15 s on one H100.", "ωB97M-V single point of a molecule in the DFT code, with a search for lower electronic states (26 atoms): 24 s on one H100.", "rev-vdW-DF2 single point of a molecule in the DFT code, with a search for lower electronic states, 2 runs (6 to 11 atoms): 31 to 48 s each on 8 vCPUs (Intel Xeon).", "optB88-vdW single point of a molecule in the DFT code, with a search for lower electronic states, 2 runs (6 to 11 atoms): 34 to 39 s each on 8 vCPUs (Intel Xeon).", "HSE06-D3(BJ) single point of a molecule in the DFT code, with a search for lower electronic states, 2 runs (6 to 11 atoms): 40 to 50 s each on 8 vCPUs (Intel Xeon).", "ωB97M-V single point of a molecule in the DFT code, with a search for lower electronic states, 2 runs (6 to 11 atoms): 95 to 101 s each on 8 vCPUs (Intel Xeon).", "HSE06-D3(BJ) single point, with a search for lower electronic states (144 atoms): 11 s on one H200.", "ωB97M-V single point, with a search for lower electronic states (144 atoms): 24 s on one H200.", "rev-vdW-DF2 single points on 5 structures in the DFT code, with a search for lower electronic states (170 atoms): 464 s on 16 vCPUs (Intel Xeon).", "optB88-vdW single points on 5 structures in the DFT code, with a search for lower electronic states (170 atoms): 271 s on 16 vCPUs (AMD EPYC).", "HSE06-D3(BJ) single points on 5 structures in the DFT code, with a search for lower electronic states (170 atoms): 1,141 s on 16 vCPUs (Intel Xeon).", "ωB97M-V single points on 5 structures in the DFT code, with a search for lower electronic states (170 atoms): 3,651 s on 16 vCPUs (Intel Xeon).", "rev-vdW-DF2 single points on 6 structures in the DFT code, with a search for lower electronic states (170 atoms): 241 s on 16 vCPUs (AMD EPYC).", "optB88-vdW single points on 6 structures in the DFT code, with a search for lower electronic states (170 atoms): 709 s on 16 vCPUs (Intel Xeon).", "HSE06-D3(BJ) single points on 6 structures in the DFT code, with a search for lower electronic states (170 atoms): 969 s on 16 vCPUs (AMD EPYC).", "ωB97M-V single points on 6 structures in the DFT code, with a search for lower electronic states (170 atoms): 2,554 s on 16 vCPUs (AMD EPYC).", "r²SCAN+rVV10 force constants by finite differences in the DFT code, 23 runs (26 to 170 atoms): 455 to 1,747 s each on 16 vCPUs (AMD EPYC, Intel Xeon).", "r²SCAN+rVV10 force constants by finite differences in the DFT code (6 atoms): 248 s on 8 vCPUs (Intel Xeon)."]}